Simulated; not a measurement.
{"title": "Si₂H₆(g) → SiH₃* + SiH₃*, at the two atoms of one dimer (bare Si and bare Si) on otherwise Br-covered Si(001)-2×1", "sort": "dissociative adsorption", "process": "epitaxy on Si from the vapour, or its doping, pretreatment or contamination", "equation": "Si₂H₆(g) → SiH₃* + SiH₃*", "surface": "Br-covered Si(001)-2×1: rows of dimers, eight to a cell. Each dangling bond bears Br, except at the reacting site. The site is the two atoms of one dimer (Si and Si), which are bare. What it costs to uncover a site isn't counted. In the equation, * marks a group on the surface.", "molecules": ["disilane"], "series": [{"series": "dissociative adsorption, as the cover of the other sites changes (reaction: Si₂H₆(g) → SiH₃* + SiH₃*; crystal: Si; face: (001)-2×1; at the two atoms of one dimer (bare Si and bare Si))", "what_changes": "the cover of the other sites", "here": "Br"}, {"series": "dissociative adsorption, as the reaction changes (crystal: Si; face: (001)-2×1; cover of the other sites: Br; at the two atoms of one dimer (bare Si and bare Si))", "what_changes": "the reaction", "here": "Si₂H₆(g) → SiH₃* + SiH₃*"}], "method": {"slab": "The slab has 7 atomic layers, and was built at the bulk's r²SCAN+rVV10 lattice constants. Its lowest two layers are held, as is the underside's ending of H. The top's reconstruction and cover were chosen, and weren't tested against others. For this record DFT relaxed all but the 64 held atoms of the slab's 158 (Si₁₁₂H₃₂Br₁₄), in a periodic cell of 15.37 by 15.37 Å at 90° (2.36 nm²) that is 27.5 Å high.", "dft": "Plane-wave PAW DFT in our DFT code, with a cutoff of 510 eV (around which the plane waves fade out), the single k-point (0.25, 0.25), Gaussian smearing of 0.02 eV and a dipole correction. Each gas is one molecule in a box, at the same cutoff. Structures were converged on r²SCAN+rVV10's own forces, to 0.03 eV/Å unless a doubt says otherwise, by our optimiser, in which a learned potential only chooses the next point. Each energy is then a single point with a search for lower electronic states, magnetic ones included. The values in HSE06-D3(BJ), rev-vdW-DF2 and RPBE are such single points on r²SCAN+rVV10's structures, and not those methods' own minima or saddles. RPBE has no dispersion term, so can put a state that dispersion binds, as it does a large adsorbed molecule, far too high.", "search": "Paths were searched with the potential PET-MAD (PET-MAD-S 1.6, learned from r²SCAN without spin), with D3(BJ) added. From 2 choices of reacting atoms it relaxed 112 poses with the bonds half made, tried to climb from 20 of them to saddles, and drove the bonds from 10 other starts, and found 8 paths, repeats included. 4 of the lowest paths were then tried in DFT. The record gives one that runs downhill from the gas if there is one, and otherwise the lowest, preferring those without side reactions. Each saddle has a negative curvature in DFT, and was followed down on both sides. A lower path, or another reaction altogether, may exist. Any barrier between the gas and the path's start wasn't searched for in DFT.", "clusters": "A value “on a cluster” is the slab's in HSE06-D3(BJ), plus the named method's less HSE06-D3(BJ)'s on H18Si11, which is cut from each structure around the reacting atoms, with H on its 12 cut bonds. A gas is its own cluster. Those runs are our DFT code's, all-electron and scalar-relativistic, with the functionals in x2c-TZVPPall with added diffuse functions, and with no counterpoise correction. CCSD(T) is on restricted Hartree–Fock orbitals, with a frozen core and frozen natural orbitals, in x2c-TZVPPall, and MP2 adds the step to x2c-QZVPPall with diffuse functions, without extrapolating. Whatever the cluster leaves out, such as most of a molecule's binding by dispersion, stays the hybrid's. As a test of the cut, the change from r²SCAN+rVV10 to HSE06-D3(BJ) in the barrier differs by 0.02 eV between cluster and slab, or 3% of that value.", "zero_point_terms": "They are harmonic, from the vibrations of 14 atoms at and around the reacting bonds, with all the others held. Each is for r²SCAN+rVV10's own states, and needn't suit a method whose value is between others.", "warnings": "The optimiser's points go through the program's interface for dynamics, which can warn of a trajectory's energy whenever the search jumps to an unrelated structure. A real change of electronic state at a given structure shows against its single point, and is then listed as a doubt."}, "known_errors": ["This sort of step missed our check against measurements. Against 3 measured activation energies of hydrides' and HCl's sticking on Si(001) and Ge(001), with zero-point terms added and the lowest of our mechanisms for each, r²SCAN+rVV10 was off by 0.33 eV on average (98% of their mean size), and too low in each. On the same structures the error was 0.26 eV (77%) in HSE06-D3(BJ), 0.21 eV (62%) in rev-vdW-DF2, 0.19 eV (57%) in RPBE. An apparent activation energy of sticking is only a rough measure of the saddle's energy from the gas.", "In 94 random steps of this kind, a second search with two to four times the tries found a path more than 0.1 eV lower, or one with no barrier, in 6, where barriers averaged 1.0 eV. Six slower ones hadn't ended, and neither search can find a mechanism that wasn't among its routes.", "On our structures, mostly of non-metals, VASP's single points repeated 133 of r²SCAN+rVV10's barriers to 0.008 eV on average (1% of their mean size), and 159 reaction energies to 0.012 eV (1%). A finer k-mesh moved such values by under 0.01 eV on average (under 1%), and by 0.17 eV at most.", "Energies are electronic ones, extrapolated to no smearing, with no zero-point, thermal or entropy terms and no spin–orbit coupling. They hold for this slab and coverage, and the slab's size wasn't varied for this case."], "reacting_bonds": {"site_and_mechanism": "SiH₃ goes to a surface Si atom and SiH₃ to the other", "bonds_to_form": ["Si159–Si12", "Si160–Si11"], "bonds_to_break": ["Si159–Si160"]}, "outcome": "One saddle was found on the path.", "values": [{"quantity": "barrier", "definition": "The energy of the saddle less that of the path's start.", "eV": {"r²SCAN+rVV10": 0.72, "CCSD(T) on a cluster": 0.88, "HSE06-D3(BJ)": 0.72, "rev-vdW-DF2": 0.74, "RPBE": 0.89, "ωB97M-V on a cluster": 0.86}, "agreement": "The slab's 3 methods with dispersion span 0.02 eV, or 3% of r²SCAN+rVV10's value.", "zero_point_term_to_add_eV": {"r²SCAN+rVV10": -0.03}}, {"quantity": "saddle's energy from the gas", "definition": "The energy of the saddle less that of the reactants apart. It's negative where the saddle lies below the gas's level.", "eV": {"r²SCAN+rVV10": 0.12, "CCSD(T) on a cluster": 0.23, "HSE06-D3(BJ)": -0.08, "rev-vdW-DF2": 0.16, "RPBE": 1.15, "ωB97M-V on a cluster": 0.13}, "agreement": "The slab's 3 methods with dispersion disagree on the sign, and span 0.24 eV, or 200% of r²SCAN+rVV10's value. RPBE, without dispersion, has the same sign as r²SCAN+rVV10.", "zero_point_term_to_add_eV": {"r²SCAN+rVV10": 0.01}}, {"quantity": "reverse barrier", "definition": "The energy of the saddle less that of the path's end.", "eV": {"r²SCAN+rVV10": 2.64, "CCSD(T) on a cluster": 2.89, "HSE06-D3(BJ)": 2.68, "rev-vdW-DF2": 2.46, "RPBE": 2.37, "ωB97M-V on a cluster": 2.79}, "agreement": "The slab's 3 methods with dispersion span 0.22 eV, or 8% of r²SCAN+rVV10's value.", "zero_point_term_to_add_eV": {"r²SCAN+rVV10": -0.08}}, {"quantity": "largest rise", "definition": "Each method's own largest rise from one state to a later one, between the reactants and the products, among the states that it calculated. In r²SCAN+rVV10 it's from the path's start to the saddle.", "eV": {"r²SCAN+rVV10": 0.72, "CCSD(T) on a cluster": 0.88, "HSE06-D3(BJ)": 0.72, "rev-vdW-DF2": 0.74, "RPBE": 1.15, "ωB97M-V on a cluster": 0.86}, "agreement": "The slab's 3 methods with dispersion span 0.02 eV, or 3% of r²SCAN+rVV10's value.", "zero_point_term_to_add_eV": {"r²SCAN+rVV10": -0.03}}, {"quantity": "adsorption energy", "definition": "The energy of the path's start less that of the reactants apart. It's negative where the gas binds, before it reacts. Only places near the reacting sites were searched.", "eV": {"r²SCAN+rVV10": -0.6, "CCSD(T) on a cluster": -0.64, "HSE06-D3(BJ)": -0.8, "rev-vdW-DF2": -0.57, "RPBE": 0.25, "ωB97M-V on a cluster": -0.73}, "agreement": "The slab's 3 methods with dispersion agree on the sign, and span 0.23 eV, or 38% of r²SCAN+rVV10's value. RPBE, without dispersion, has the opposite sign to r²SCAN+rVV10.", "zero_point_term_to_add_eV": {"r²SCAN+rVV10": 0.04}}, {"quantity": "reaction energy", "definition": "The energy of the path's end less that of the reactants apart. It's negative where the step releases energy. The product is the minimum in which this path ends, and may not be the lowest.", "eV": {"r²SCAN+rVV10": -2.53, "CCSD(T) on a cluster": -2.66, "HSE06-D3(BJ)": -2.76, "rev-vdW-DF2": -2.3, "RPBE": -1.23, "ωB97M-V on a cluster": -2.67}, "agreement": "The slab's 3 methods with dispersion agree on the sign, and span 0.46 eV, or 18% of r²SCAN+rVV10's value. RPBE, without dispersion, has the same sign as r²SCAN+rVV10.", "zero_point_term_to_add_eV": {"r²SCAN+rVV10": 0.09}}], "rate_constants": {"about": "log₁₀ of rates in s⁻¹ over one saddle at one site, by harmonic transition-state theory. Each takes its method's energies, and r²SCAN+rVV10's quantum vibrations of the atoms that the zero-point terms cover, with those under 50 cm⁻¹ raised to that. The spread is that of the methods with dispersion. It isn't the whole error, since tunnelling, other paths, anharmonic motion and the other atoms' entropy are left out. None is given where a barrier is too low for the theory, or from a molecule that the method binds by under 3kT. They haven't been checked against measurements, and aren't rates of growth or etching.", "tables": [{"of": "From the gas over the saddle. It's for a free site and an ideal gas at 1 Torr, and holds while adsorbed molecules mostly desorb again. None is given where they would mostly fill the site.", "rates": [{"celsius": 400, "log10_per_second": {"r²SCAN+rVV10": -0.2, "CCSD(T) on a cluster": -1.1, "HSE06-D3(BJ)": 1.2, "rev-vdW-DF2": -0.6, "RPBE": -8.0, "ωB97M-V on a cluster": -0.3}, "spread_in_decades": 2.3}, {"celsius": 600, "log10_per_second": {"r²SCAN+rVV10": 0.1, "CCSD(T) on a cluster": -0.6, "HSE06-D3(BJ)": 1.2, "rev-vdW-DF2": -0.2, "RPBE": -5.8, "ωB97M-V on a cluster": 0.1}, "spread_in_decades": 1.8}, {"celsius": 800, "log10_per_second": {"r²SCAN+rVV10": 0.4, "CCSD(T) on a cluster": -0.2, "HSE06-D3(BJ)": 1.3, "rev-vdW-DF2": 0.2, "RPBE": -4.5, "ωB97M-V on a cluster": 0.3}, "spread_in_decades": 1.5}, {"celsius": 1000, "log10_per_second": {"r²SCAN+rVV10": 0.6, "CCSD(T) on a cluster": 0.1, "HSE06-D3(BJ)": 1.4, "rev-vdW-DF2": 0.4, "RPBE": -3.5, "ωB97M-V on a cluster": 0.5}, "spread_in_decades": 1.3}]}, {"of": "From the path's start over the saddle. The molecule can desorb instead, so this doesn't rank gases by how readily they react.", "rates": [{"celsius": 400, "log10_per_second": {"r²SCAN+rVV10": 6.9, "CCSD(T) on a cluster": 5.8, "HSE06-D3(BJ)": 6.9, "rev-vdW-DF2": 6.8, "RPBE": null, "ωB97M-V on a cluster": 5.9}, "spread_in_decades": 1.1}, {"celsius": 600, "log10_per_second": {"r²SCAN+rVV10": 8.1, "CCSD(T) on a cluster": 7.2, "HSE06-D3(BJ)": 8.1, "rev-vdW-DF2": 8.0, "RPBE": null, "ωB97M-V on a cluster": 7.3}, "spread_in_decades": 0.9}, {"celsius": 800, "log10_per_second": {"r²SCAN+rVV10": 8.9, "CCSD(T) on a cluster": 8.1, "HSE06-D3(BJ)": 8.9, "rev-vdW-DF2": 8.8, "RPBE": null, "ωB97M-V on a cluster": 8.2}, "spread_in_decades": 0.8}, {"celsius": 1000, "log10_per_second": {"r²SCAN+rVV10": 9.4, "CCSD(T) on a cluster": 8.8, "HSE06-D3(BJ)": 9.4, "rev-vdW-DF2": 9.3, "RPBE": null, "ωB97M-V on a cluster": 8.8}, "spread_in_decades": 0.6}]}, {"of": "Backwards from the path's end over the saddle.", "rates": [{"celsius": 400, "log10_per_second": {"r²SCAN+rVV10": -6.4, "CCSD(T) on a cluster": -8.2, "HSE06-D3(BJ)": -6.7, "rev-vdW-DF2": -5.0, "RPBE": -4.4, "ωB97M-V on a cluster": -7.5}, "spread_in_decades": 3.2}, {"celsius": 600, "log10_per_second": {"r²SCAN+rVV10": -2.0, "CCSD(T) on a cluster": -3.4, "HSE06-D3(BJ)": -2.2, "rev-vdW-DF2": -0.9, "RPBE": -0.4, "ωB97M-V on a cluster": -2.8}, "spread_in_decades": 2.5}, {"celsius": 800, "log10_per_second": {"r²SCAN+rVV10": 0.8, "CCSD(T) on a cluster": -0.3, "HSE06-D3(BJ)": 0.7, "rev-vdW-DF2": 1.7, "RPBE": 2.1, "ωB97M-V on a cluster": 0.1}, "spread_in_decades": 2.0}, {"celsius": 1000, "log10_per_second": {"r²SCAN+rVV10": 2.7, "CCSD(T) on a cluster": 1.8, "HSE06-D3(BJ)": 2.6, "rev-vdW-DF2": 3.5, "RPBE": 3.8, "ωB97M-V on a cluster": 2.1}, "spread_in_decades": 1.7}]}]}, "notes": ["HSE06-D3(BJ)'s values, and those on a cluster that build on them, are less sure, since the program warned of the surface before the step (dispersion reference change)."], "states": {"about": "All of these are r²SCAN+rVV10's, unless a key names another method. An atom's number is its place in the cell, and a bonded neighbour is any atom within about 1.3 times the sum of the covalent radii, which at a saddle can be a mere contact. Energies count from the surface before the step, with any arriving gas far away. An imaginary wavenumber is from DFT's curvature along a direction that the optimiser's model gave, so its size is a lower limit. Stiff vibrations are the harmonic ones above 1300 cm⁻¹, of the atoms around the reacting bonds alone. Bader's charges are left out where their basins were doubtful, and on a slab with covalent bonds between like atoms, where their signs can mislead. Löwdin's are on another scale, and are too positive by the electrons that their orbitals miss, as their mean shows. A slab's gap and edges are those of the whole thin slab at its k-points, surface states and underside included, so they aren't the material's own. Those points omit Γ, so they can overstate even the slab's gap, and serve only to compare states. Where a molecule has no bound empty level, its LUMO is a state of its box. The dipole is the whole cell's, and is positive where its positive end is on top.", "in_order": [{"state": "the surface before the step", "is": "a minimum", "bonded_neighbours_Å": {"Si11": "Si12 2.30, Si27 2.38, Si23 2.38", "Si12": "Si11 2.30, Si28 2.33, Si24 2.33"}, "loewdin_charges_e": {"Si11": -0.08, "Si12": 0.25, "mean of all atoms": 0.04}, "gap_eV": {"r²SCAN+rVV10": 1.17, "HSE06-D3(BJ)": 1.57}, "band_edges_from_the_vacuum_eV": {"r²SCAN+rVV10": {"highest_filled": -5.88, "lowest_empty": -4.71}, "HSE06-D3(BJ)": {"highest_filled": -6.12, "lowest_empty": -4.55}}, "dipole_e_Å": -0.86}, {"state": "the arriving gas", "is": "a molecule of Si₂H₆", "lengths_Å": {"Si159–Si160": 2.34}, "stiff_vibrations_per_cm": [2209, 2214, 2215, 2216, 2224, 2225], "bonded_neighbours_Å": {"Si159": "H164 1.48, H165 1.48, H166 1.48, Si160 2.34", "Si160": "H163 1.48, H162 1.48, H161 1.48, Si159 2.34"}, "loewdin_charges_e": {"Si159": 0.4, "Si160": 0.4, "mean of all atoms": 0.05}, "homo_lumo_gap_eV": {"r²SCAN+rVV10": 7.19, "HSE06-D3(BJ)": 7.45}}, {"state": "the path's start", "is": "a minimum", "energy_eV": -0.6, "lengths_Å": {"Si159–Si12": 4.59, "Si160–Si11": 2.98, "Si159–Si160": 2.34}, "stiff_vibrations_per_cm": [1743, 2204, 2235, 2245, 2270, 2277], "bonded_neighbours_Å": {"Si11": "H162 1.75, Si27 2.35, Si23 2.36, Si12 2.39", "Si12": "Si11 2.39, Si28 2.39, Si24 2.40", "Si159": "H164 1.48, H165 1.48, H166 1.49, Si160 2.34", "Si160": "H163 1.48, H161 1.48, H162 1.58, Si159 2.34"}, "loewdin_charges_e": {"Si11": 0.26, "Si12": -0.17, "Si159": 0.42, "Si160": 0.51, "mean of all atoms": 0.04}, "gap_eV": {"r²SCAN+rVV10": 1.47, "HSE06-D3(BJ)": 1.88}, "dipole_e_Å": -0.46, "other_bonds_since_the_reactants": "Si11–H162 formed"}, {"state": "the saddle", "is": "a saddle", "energy_eV": 0.12, "lengths_Å": {"Si159–Si12": 2.61, "Si160–Si11": 2.78, "Si159–Si160": 2.55}, "angles_deg": {"Si160–Si159–Si12": 76, "Si159–Si160–Si11": 98}, "imaginary_wavenumber_per_cm": 180, "stiff_vibrations_per_cm": [1616, 2066, 2072, 2138, 2173, 2186], "bonded_neighbours_Å": {"Si11": "H162 1.63, Si27 2.34, Si23 2.34, Si12 2.38, Si160 2.78", "Si12": "Si28 2.37, Si24 2.38, Si11 2.38, Si159 2.61", "Si159": "H166 1.49, H165 1.49, H164 1.50, Si160 2.55, Si12 2.61", "Si160": "H163 1.49, H161 1.51, H162 1.66, Si159 2.55, Si11 2.78"}, "loewdin_charges_e": {"Si11": 0.24, "Si12": -0.05, "Si159": 0.39, "Si160": 0.38, "mean of all atoms": 0.04}, "gap_eV": {"r²SCAN+rVV10": 1.11, "HSE06-D3(BJ)": 1.54}, "dipole_e_Å": -0.78, "other_bonds_since_the_reactants": "Si11–H162 formed"}, {"state": "the path's end", "is": "a minimum", "energy_eV": -2.53, "lengths_Å": {"Si159–Si12": 2.36, "Si160–Si11": 2.36, "Si159–Si160": 3.87}, "stiff_vibrations_per_cm": [2206, 2226, 2244, 2247, 2256, 2267], "bonded_neighbours_Å": {"Si11": "Si160 2.36, Si23 2.37, Si27 2.38, Si12 2.42", "Si12": "Si28 2.36, Si159 2.36, Si24 2.36, Si11 2.42", "Si159": "H164 1.48, H166 1.48, H165 1.48, Si12 2.36", "Si160": "H161 1.48, H162 1.48, H163 1.49, Si11 2.36"}, "loewdin_charges_e": {"Si11": 0.02, "Si12": 0.01, "Si159": 0.41, "Si160": 0.42, "mean of all atoms": 0.04}, "gap_eV": {"r²SCAN+rVV10": 1.85, "HSE06-D3(BJ)": 2.32}, "dipole_e_Å": -0.73}]}, "structures": {"about": "Positions in Å of the reacting groups and the atoms that hold them, with the vacuum along +z. The slab is periodic in its plane, so two bonded atoms may be printed a cell apart. The minima and saddles are r²SCAN+rVV10's.", "the path's start": "Si11 8.70 7.71 14.78; Si12 11.03 7.71 15.31; Si23 7.79 5.76 13.79; Si24 11.41 5.88 13.82; Si27 7.81 9.62 13.72; Si28 11.42 9.51 13.79; Si159 8.93 8.76 19.26; Si160 8.14 7.24 17.66; H161 6.80 6.69 17.94; H162 7.87 7.97 16.29; H163 9.12 6.18 17.35; H164 10.08 9.54 18.75; H165 7.83 9.62 19.73; H166 9.36 7.86 20.36", "the saddle": "Si11 8.53 7.71 14.83; Si12 10.88 7.72 15.16; Si23 7.77 5.75 13.79; Si24 11.42 5.82 13.83; Si27 7.79 9.63 13.71; Si28 11.44 9.58 13.80; Si159 11.31 8.12 17.70; Si160 8.87 7.40 17.57; H161 7.61 7.24 18.39; H162 8.01 8.09 16.33; H163 9.06 6.07 16.93; H164 12.63 8.67 17.24; H165 11.03 9.04 18.84; H166 11.59 6.75 18.23", "the path's end": "Si11 8.42 7.67 15.08; Si12 10.84 7.70 15.05; Si23 7.81 5.79 13.78; Si24 11.43 5.79 13.79; Si27 7.79 9.57 13.80; Si28 11.42 9.60 13.77; Si159 11.77 7.96 17.20; Si160 7.94 7.43 17.38; H161 6.62 6.83 17.63; H162 8.06 8.73 18.07; H163 9.00 6.52 17.88; H164 12.90 8.90 17.07; H165 10.74 8.54 18.10; H166 12.25 6.67 17.75"}, "run_times": ["relaxations with the learned potential PET-MAD and D3(BJ) (158 atoms): 796 s on 8 vCPUs (AMD EPYC).", "search for the step's paths with the learned potential PET-MAD and D3(BJ) (166 atoms): 3,105 s on 16 vCPUs (Intel Xeon).", "r²SCAN+rVV10 relaxation in our DFT code, with the learned potential PET-MAD choosing the steps, 4 runs (158 to 166 atoms): 66 to 118 s each on 16 vCPUs (AMD EPYC).", "r²SCAN+rVV10 single point in our DFT code, with a search for lower electronic states, 7 runs (158 to 166 atoms): 119 to 256 s each on 16 vCPUs (AMD EPYC).", "r²SCAN+rVV10 relaxation of a molecule in our DFT code, with the learned potential PET-MAD choosing the steps (8 atoms): 16 s on 8 vCPUs (AMD EPYC).", "r²SCAN+rVV10 single point of a molecule in our DFT code, with a search for lower electronic states (8 atoms): 25 s on 8 vCPUs (AMD EPYC).", "r²SCAN+rVV10 search for saddles and their ends in our DFT code, with the learned potential PET-MAD choosing the steps (166 atoms): 1,892 s on 16 vCPUs (AMD EPYC).", "rev-vdW-DF2 single point of a molecule in our DFT code, with a search for lower electronic states (8 atoms): 11 s on 8 vCPUs (AMD EPYC).", "RPBE single point of a molecule in our DFT code, with a search for lower electronic states (8 atoms): 6 s on 8 vCPUs (AMD EPYC).", "HSE06-D3(BJ) single point of a molecule in our DFT code, with a search for lower electronic states (8 atoms): 13 s on 8 vCPUs (AMD EPYC).", "rev-vdW-DF2 single point in our DFT code, with a search for lower electronic states (158 atoms): 86 s on 16 vCPUs (AMD EPYC).", "RPBE single point in our DFT code, with a search for lower electronic states (158 atoms): 69 s on 16 vCPUs (AMD EPYC).", "HSE06-D3(BJ) single point in our DFT code, with a search for lower electronic states (158 atoms): 24 s on one H200.", "rev-vdW-DF2 single points on 3 structures in our DFT code, with a search for lower electronic states (166 atoms): 356 s on 16 vCPUs (AMD EPYC).", "RPBE single points on 3 structures in our DFT code, with a search for lower electronic states (166 atoms): 424 s on 16 vCPUs (Intel Xeon).", "HSE06-D3(BJ) single points on 3 structures in our DFT code, with a search for lower electronic states (166 atoms): 74 s on one H200.", "r²SCAN+rVV10 force constants by finite differences in our DFT code, 4 runs (158 to 166 atoms): 563 to 1,542 s each on 16 vCPUs (AMD EPYC, Intel Xeon).", "r²SCAN+rVV10 force constants by finite differences in our DFT code (8 atoms): 80 s on 8 vCPUs (AMD EPYC).", "single points of a molecule or a capped cluster in HSE06-D3(BJ), ωB97M-V, r²SCAN+rVV10, in a triple-zeta basis, in our DFT code, 5 runs (8 to 29 atoms): 5 to 64 s each on 8 vCPUs (AMD EPYC).", "CCSD(T) of a molecule or a capped cluster in a triple-zeta basis, with MP2 in a quadruple-zeta one, in our DFT code, 4 runs (21 to 29 atoms): 120 to 358 s each on 32 vCPUs (AMD EPYC).", "CCSD(T) of a molecule or a capped cluster in a triple-zeta basis, with MP2 in a quadruple-zeta one, in our DFT code (8 atoms): 6 s on 8 vCPUs (AMD EPYC)."]}